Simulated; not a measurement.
{"formula": "ErCuS2", "space_group": "Pnma", "property": "band gap", "method": {"name": "HSE06, without phonons or spin–orbit coupling", "program": "our DFT code", "known_error": "In our tests on 80 compounds of Cu or Ag, HSE06 missed the measured gap by 0.35 eV on average, and was usually too narrow."}, "notes": ["HSE06's band edges were sought on its k-mesh, at points where the ground state's bands lie at or near their edges, and where its own levels pointed to a narrower gap. So a place that symmetry doesn't fix is usually taken from those bands, and is only rough.", "Real 4f levels can lie within the gap, and absorb light below it.", "Coordinates of k are in the reciprocal axes of the conventional cell.", "The remaining notes are on the crystal's structure and ground state.", "Er is calculated as trivalent, with its 4f electrons held in the core, so their moment and levels are left out. Its PAW file is pslibrary's, regenerated with an added f projector that was set by agreement with VASP."], "structure": {"cell": {"a": 13.278, "b": 3.911, "c": 6.214}, "sites": [["Er", "4c", 0.1341, 0.25, 0.0003], ["Cu", "4c", 0.4556, 0.25, 0.1215], ["S", "4c", 0.2956, 0.25, 0.2595], ["S", "4c", 0.4603, 0.25, 0.744]], "relaxed_in": "r²SCAN", "starting_structure": "a measured one from the Crystallography Open Database"}, "values": {"band_gap_eV": 2.66, "gap_type": "indirect", "valence_top_at": "Γ", "conduction_bottom_at": "near k = (0, 0, 0.3)", "least_direct_gap_eV": 2.73, "least_direct_gap_at": "Γ"}, "ground_state": {"method": "r²SCAN", "program": "our DFT code", "energy_above_hull_meV_per_atom": 0, "band_gap_eV": 1.91, "magnetic_order_without_4f_moments": "none"}, "run_times": {"this_property": ["Our DFT code, HSE06 single point with band energies (16 atoms, 30 k-points, bands at 6 k-points): 2.6 min on 16 vCPUs (AMD EPYC)."]}}